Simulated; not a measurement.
{"formula": "C6H8KN5O2", "space_group": "C2/c", "property": "band gap", "method": {"name": "HSE06, without phonons or spin–orbit coupling, but for the values that name the coupling", "program": "dft"}, "notes": ["Coordinates of k are in the reciprocal axes of the conventional cell."], "structure": {"cell": {"a": 12.009, "b": 12.257, "c": 7.041, "beta": 116.21}, "sites": [["K", "4a", 0, 0, 0], ["C", "4e", 0, 0.413, 0.25], ["C", "4e", 0, 0.5316, 0.25], ["C", "8f", 0.101, 0.2415, 0.2762], ["C", "8f", 0.1059, 0.3544, 0.2785], ["O", "8f", 0.1576, 0.0925, 0.8668], ["N", "4e", 0, 0.1845, 0.25], ["N", "8f", 0.0605, 0.3041, 0.7835], ["N", "8f", 0.1015, 0.4062, 0.8061], ["H", "8f", 0.1361, 0.1705, 0.8458], ["H", "8f", 0.1819, 0.1943, 0.2952], ["H", "8f", 0.1898, 0.3958, 0.2974], ["H", "8f", 0.2411, 0.0889, 0.9857]], "relaxed_in": "r²SCAN+rVV10", "starting_structure": "a measured one from the Crystallography Open Database"}, "values": {"band_gap_eV": 4.75, "gap_type": "indirect, but nearly direct", "valence_top_at": "zone-boundary point k = (0.5, 0.5, 0)", "conduction_bottom_at": "Γ", "least_direct_gap_eV": 4.76, "least_direct_gap_at": "Γ", "band_gap_with_spin_orbit_eV": 4.75}, "ground_state": {"method": "r²SCAN+rVV10", "program": "dft", "energy_above_hull_meV_per_atom": 199, "band_gap_eV": 3.97, "magnetic_order": "none"}, "notes_on_the_results": {"notes": ["Spin–orbit coupling doesn't change the gap in r²SCAN on this structure, and so is taken not to change HSE06's.", "The remaining notes are on the crystal's structure and ground state.", "Its volume ends 6% smaller than in the measured structure from which it began. The calculation leaves out thermal and zero-point expansion."], "on_the_method": {"known_error": "In our tests on crystals other than halides to which it gave 4 to 6 eV, HSE06 missed 14 measured band gaps by 0.4 eV on average, nearly always too narrow, and 28 edges of absorption by as much, either way."}}, "run_times": {"this_property": ["HSE06 single point with band energies (44 atoms, 12 k-points, bands at 6 k-points): 37 s on 16 vCPUs (AMD EPYC).", "r²SCAN single point (44 atoms, 24 k-points): 16 s on 4 vCPUs (AMD EPYC).", "r²SCAN single point (44 atoms, 90 k-points): 16 s on 16 vCPUs (AMD EPYC).", "r²SCAN single point with band energies, 3 runs (44 atoms, 24 k-points): from 6 s (bands at 8 k-points) to 13 s (bands at 68 k-points) on 16 vCPUs (AMD EPYC), summing to 29 s.", "r²SCAN+SOC single point with band energies (44 atoms, 24 k-points, with a search for the band edges over many further k-points): 25 s on 16 vCPUs (AMD EPYC).", "Together these used 30 vCPU-minutes.", "Of these, the runs added for a study of the band edges with spin–orbit coupling (methods run: r²SCAN, r²SCAN+SOC) used 20 vCPU-minutes.", "A calculation may also rest on runs that weren't added for it."]}}